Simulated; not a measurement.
{"formula": "Ba2ZnSb2", "space_group": "Ibam", "property": "point defect", "of": {"defect": "V on Zn's site"}, "method": {"name": "HSE06 supercell at one k-point, with the atoms held where r²SCAN+rVV10 left them after a search in PBEsol, and corrected for its size", "program": "VASP 6.6.1, with our DFT code for the band gap and the permittivities, and pydefect 0.10.1 for the correction", "known_error": "Twelve levels of V to Ni in five semiconductors, none an oxide or halide, lay 0.2 eV too near the valence band on average and up to 0.75."}, "notes": ["Charges from +3 to −3 were calculated, in a supercell of 50 atoms whose images lie 13.1 Å apart. There, at one mean-value k-point, away from Γ, VASP relaxed 34 defect structures with PBEsol, and then, with r²SCAN+rVV10, the best at each charge that the defect held. A relaxation stops, often at its first step in the second functional, once it is predicted to gain under 4 meV more in the first or 8 meV in the second, and that gain is counted. One that runs out of steps may have up to 50 meV left. The size correction (after Kumagai and Oba) uses a static permittivity of 16 to 23 by axis.", "Where V has a partly filled d or f shell, its levels are less sure, since its structures and spins come from semilocal functionals, and a hybrid too can misplace such a shell.", "Only the nearest neighbours are listed, so longer bonds may be left out.", "The remaining notes are on the crystal's structure and ground state.", "Without spin–orbit coupling, a narrow gap in r²SCAN+rVV10 of a compound of Sb, Te, Hg or Tl can be too wide as well as too narrow.", "With spin–orbit coupling a gap in r²SCAN+rVV10 is usually too narrow, so it needn't be nearer the real one than the gap without."], "structure": {"cell": {"a": 7.197, "b": 14.161, "c": 6.966}, "sites": [["Ba", "8j", 0.2038, 0.3632, 0], ["Zn", "4a", 0, 0, 0.25], ["Sb", "8j", 0.2054, 0.1104, 0]], "relaxed_in": "r²SCAN+rVV10", "starting_structure": "a measured one from the Crystallography Open Database"}, "values": {"host_band_gap_eV": 0.8, "stable_charges": [1, 0], "transition_levels": [{"charges": "+1/0", "above_valence_band_eV": 0.35, "below_conduction_band_eV": 0.45}]}, "ground_state": {"method": "r²SCAN+rVV10", "program": "our DFT code", "energy_above_hull_meV_per_atom": 0, "magnetic_order": "none"}, "notes_on_the_results": {"notes": ["VASP then ran HSE06 on five of the defect's structures and on the perfect cell, with the atoms held. Those are the states that were stable in r²SCAN or might become so, with any other spin that lay lowest in PBEsol but that neither of the two could hold, and the hybrid hasn't tested any other charge. The valence-band top is the perfect cell's highest level, moved by r²SCAN's step from its k-point to the true top, and the gap of 0.8 eV is HSE06's by our DFT code. These values leave out spin–orbit coupling, which narrows the ground state's gap by 0.20 eV.", "As the Fermi level rises through the gap, the defect's charge goes from +1 to 0. (+1/0) lies 0.35 eV above the valence-band top and 0.45 eV below the conduction-band bottom. No negative state was found to be stable in the gap (though the crossing (0/−1) lies only 0.25 eV inside the conduction band).", "Counting from the valence-band top, the study from r²SCAN+rVV10's energies, in the same gap, has (+1/0) at 0.49 eV.", "At a charge of +1, with two unpaired electrons and 87% of the atoms' spin on one V, it has 4 Sb at 2.74 Å and 4 Ba at 3.52 Å, where Zn had 4 Sb at 2.77 Å and 4 Ba at 3.37 Å. At a charge of 0, with three unpaired electrons and 94% of the atoms' spin on one V, it has 4 Sb at 2.79 to 2.83 Å, 1 Zn at 3.38 Å and 4 Ba at 3.45 to 3.48 Å, where Zn had 4 Sb at 2.77 Å, 4 Ba at 3.37 Å and 1 Zn at 3.48 Å.", "In HSE06 some of the charge is in a band at a charge of −3, so that state is left out."]}, "run_times": {"this_property": ["Our DFT code, r²SCAN single point, 2 runs (10 atoms): 12 s (32 k-points) and 15 s (128 k-points) on 4 vCPUs (AMD EPYC).", "Our DFT code, r²SCAN single point with band energies (10 atoms, 72 k-points, bands at 80 k-points): 10 s on 16 vCPUs (AMD EPYC).", "Our DFT code, r²SCAN single point with band energies, 2 runs (10 atoms): 9 s (48 k-points, bands at 4 k-points) and 18 s (72 k-points, bands at 22 k-points) on 4 vCPUs.", "Our DFT code, HSE06 single point with band energies (10 atoms, 48 k-points, bands at 2 k-points): 3.6 min on 16 vCPUs (AMD EPYC).", "Our DFT code, r²SCAN DFPT Γ-point phonons, permittivity and Born charges with their ground state (10 atoms, 128 k-points, further k-points of its own for the field's response): 8.3 min on 4 vCPUs (Intel Xeon 6975P-C).", "pydefect, finite-size charge corrections, 41 runs: 2 to 5 s each on 4 vCPUs, summing to 97 s.", "Its runs, timed or not, include those on the perfect crystal, and the semilocal search for the defect's structures."]}}